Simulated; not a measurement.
{"formula": "Cd2GeSiAs4", "space_group": "I-4", "property": "self-trapping of a carrier as a small polaron", "of": {"carrier": "hole"}, "method": {"name": "r²SCAN+rVV10 supercell at one k-point, searched from several distortions in PBEsol, with the carrier's self-interaction avoided by taking its energy from an orbital of the distorted, neutral cell and its forces from a run with a twentieth of it", "program": "VASP 6.6.1, with our DFT code for the permittivities", "known_error": "In 34 cases in oxides and halides, of which only three were free holes, it agreed with measurement on whether a carrier traps itself."}, "notes": ["A starting distortion around a single atom was calculated for As, and for no other element.", "Only a few of the crystal's bonds and sites were distorted, so a trap elsewhere isn't ruled out."], "caution": "The crystal's structure or ground state is in some doubt; see the notes after the results.", "structure": {"cell": {"a": 5.927, "c": 11.061}, "sites": [["Cd", "2a", 0, 0, 0], ["Cd", "2c", 0, 0.5, 0.25], ["Ge", "2b", 0, 0, 0.5], ["Si", "2d", 0, 0.5, 0.75], ["As", "8g", 0.2158, 0.2557, 0.6278]], "relaxed_in": "r²SCAN+rVV10", "starting_structure": "a calculated one from the Open Quantum Materials Database"}, "values": {"trapping_energy_eV": 0.0}, "ground_state": {"method": "r²SCAN+rVV10", "program": "our DFT code", "energy_above_hull_meV_per_atom": 0, "magnetic_order": "none"}, "notes_on_the_results": {"notes": ["The supercell has 48 atoms, and its images lie 10.9 Å apart. In that cell, at one mean-value k-point, away from Γ, VASP relaxed one starting distortion with PBEsol, in which it never bound the hole, and then that one with r²SCAN+rVV10. In r²SCAN+rVV10, at that k-point, the undistorted cell's highest filled orbital is 75% on As, 14% on Cd and 7% on Ge, counting only what lies within spheres about the atoms.", "No self-trapped hole was found. From the likeliest starting structure it spread too far to count as localised in both functionals, even when the forces that it exerts on the atoms were artificially increased. So the trapping energy is given as 0. A large polaron, wider than the cell, isn't ruled out.", "The remaining notes are on the crystal's structure and ground state.", "At its size, the gap in r²SCAN+rVV10 is typically 20 to 40% too narrow, by our tests, and can be under half the real one."]}, "run_times": {"this_property": ["Our DFT code, r²SCAN single point, 2 runs (8 atoms): 8 s (4×4×4 k-mesh) and 16 s (200 k-points) on 4 vCPUs (AMD EPYC).", "Our DFT code, r²SCAN single point with band energies, 2 runs (8 atoms, 128 k-points): 13 s (bands at 3 k-points) and 30 s (bands at 97 k-points) on 4 vCPUs (AMD EPYC).", "Our DFT code, r²SCAN DFPT Γ-point phonons, permittivity and Born charges with their ground state (8 atoms, 200 k-points, further k-points of its own for the field's response): 2.4 min on 16 vCPUs (AMD EPYC).", "pydefect, finite-size charge corrections: 3 s on 4 vCPUs (AMD EPYC)."]}}